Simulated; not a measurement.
{"formula": "SrCaTiO4", "space_group": "I4mm", "property": "Raman spectrum", "method": {"name": "harmonic modes at Γ, from force constants, Born charges and Raman tensors by perturbation theory in r²SCAN, with Placzek's formula for a powder's areas at 532 nm and 300 K, off resonance", "program": "The DFT code, with our own scripts for the modes, their symmetries and their areas", "known_error": "In our tests on 40 insulators, half of 110 measured Raman lines were met within 1.4%, and nine in ten within 7%; the line of largest area was the one that is measured strongest in 8 of 10 crystals (whose spectra we took from memory), and no efficiency was set against a measured one."}, "notes": ["Strongest means of largest area. Widths aren't calculated, and a narrow line may stand taller.", "Only a few kinds of bond are examined in naming a mode's motion, so it may also stretch others.", "Stability away from Γ wasn't calculated.", "The remaining notes are on the crystal's structure and ground state.", "The gap in r²SCAN is typically 20 to 30% too narrow, by our tests."], "caution": "Some of these results are doubtful; see the notes after them.", "values": {"lines_allowed_by_symmetry": 12, "strongest_line_cm-1": 619, "strongest_line_percent_of_area": 69, "strongest_line_efficiency_1e-9_per_cm_per_sr": 170, "total_efficiency_1e-9_per_cm_per_sr": 250, "lines": [{"frequency_cm-1": 41, "symmetry": "E", "area_percent_of_strongest": null, "kinetic_energy_and_motion": "O 50%, Ca 49%"}, {"frequency_cm-1": 139, "symmetry": "E", "area_percent_of_strongest": "<1", "kinetic_energy_and_motion": "Sr 58%, O 25%"}, {"frequency_cm-1": 212, "symmetry": "E", "area_percent_of_strongest": 5, "kinetic_energy_and_motion": "Ti 66%"}, {"frequency_cm-1": 221, "symmetry": "E", "area_percent_of_strongest": "<1", "kinetic_energy_and_motion": "O 89%"}, {"frequency_cm-1": 228, "symmetry": "A1", "area_percent_of_strongest": "<1", "kinetic_energy_and_motion": "O 39%, Sr 31%, Ti 16%"}, {"frequency_cm-1": 251, "symmetry": "A1", "area_percent_of_strongest": 16, "kinetic_energy_and_motion": "Ca 63%, Sr 31%"}, {"frequency_cm-1": 284, "symmetry": "E", "area_percent_of_strongest": 12, "kinetic_energy_and_motion": "O 95%"}, {"frequency_cm-1": 293, "symmetry": "B1", "area_percent_of_strongest": "<1", "kinetic_energy_and_motion": "O 100%"}, {"frequency_cm-1": 328, "symmetry": "A1", "area_percent_of_strongest": 1, "kinetic_energy_and_motion": "Ti 50%, O 44%; stretches Ti–O"}, {"frequency_cm-1": 491, "symmetry": "A1", "area_percent_of_strongest": 5, "kinetic_energy_and_motion": "O 89%"}, {"frequency_cm-1": 582, "symmetry": "E", "area_percent_of_strongest": 4, "kinetic_energy_and_motion": "O 99%; stretches Ti–O"}, {"frequency_cm-1": 619, "symmetry": "A1", "area_percent_of_strongest": 100, "kinetic_energy_and_motion": "O 98%; stretches Ti–O"}], "optical_modes_by_where_symmetry_allows_them": {"Raman": "B1", "Raman and infrared": "5A1 + 6E"}, "mean_electronic_permittivity": 4.6}, "structure": {"cell": {"a": 3.854, "c": 12.252}, "sites": [["Sr", "2a", 0, 0, 0], ["Ca", "2a", 0, 0, 0.2915], ["Ti", "2a", 0, 0, 0.649], ["O", "2a", 0, 0, 0.4819], ["O", "2a", 0, 0, 0.806], ["O", "4b", 0, 0.5, 0.1496]], "relaxed_in": "r²SCAN", "starting_structure": "a calculated one from the Alexandria database"}, "ground_state": {"method": "r²SCAN", "program": "dft", "energy_above_hull_meV_per_atom": 53, "magnetic_order": "none"}, "notes_on_the_results": {"notes": ["Its lines under 50 cm⁻¹ aren't counted among the strongest, in the shares or in the efficiencies. They lie close to the laser's own line, and their areas go nearly as the inverse square of an unsure frequency. As calculated, and in percent of the strongest line above 50 cm⁻¹, the area is 262 at 41 cm⁻¹.", "In the vibration at 619 cm⁻¹, with the largest move of an atom taken as 0.1 Å, the first-order changes of length include 0.00 to +0.11 Å for Ti–O (1.92 to 2.05 Å long, and changing most at 1.92), −0.04 to +0.01 Å for Ca–O (2.33 to 2.73 Å long, and changing most at 2.33) and −0.10 to 0.00 Å for Sr–O (2.38 to 2.73 Å long, and changing most at 2.38).", "For the three strongest lines above 50 cm⁻¹, the sites with at least 15% of the kinetic energy are: O2 (81%) and O1 (16%) in the A1 line at 619 cm⁻¹; Ca (63%) and Sr (31%) in the A1 line at 251 cm⁻¹; O1 (69%) and O2 (26%) in the E line at 284 cm⁻¹. An element's sites are numbered in the structure's order.", "With a least direct gap of only 2.62 eV in r²SCAN, the Raman strengths are rough, and in our test a gap of 1.2 eV gave ZnO the wrong strongest line. They grow fast as a gap narrows, so any error in the gap shows in them, and a laser of 2.33 eV that is near the real gap, or above it, gives other strengths, by resonance.", "The polar mode at 41 cm⁻¹ is so soft that a small error in the forces would move it far.", "Polar modes are given at their transverse frequencies, with only the Raman area that is scattered within about 15 cm⁻¹ of those. Their longitudinal and oblique waves scatter at other frequencies, up to 774 cm⁻¹, and are left out of the lines, the total and the shares."]}, "run_times": {"this_property": ["r²SCAN DFPT Γ-point phonons, permittivity and Born charges with their ground state (7 atoms, 147 k-points, further k-points of its own for the field's response): 69 s on 4 vCPUs (Intel Xeon).", "r²SCAN DFPT Raman tensors and χ⁽²⁾ with their ground state (7 atoms, 6×6×6 k-mesh, further k-points of its own for the field's response): 58 s on 16 vCPUs (Intel Xeon).", "Together these used 20 vCPU-minutes."]}}